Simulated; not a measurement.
{"formula": "Na4U3RuN8", "space_group": "R-3m", "property": "electric field gradients and quadrupole couplings", "method": {"name": "r²SCAN", "program": "dft", "known_error": "In our tests on 74 crystals, 83 quadrupole couplings of various elements lay typically 10% from the measured ones, and within 25% four times in five, though small ones can be far off."}, "notes": ["The gradients are for atoms at rest. Vzz is the tensor's principal value of largest size. A coupling is the size of eQVzz/h, for the isotope's tabulated quadrupole moment Q (Stone, IAEA, INDC(NDS)-0833, 2021). A site's number counts its element's sites in the structure's order.", "Spin–orbit coupling is left out, which can move the gradients at and beside U. In our tests it moved some heavy elements' by next to nothing, and Bi's in Bi₂Se₃ by over half.", "The remaining notes are on the crystal's structure and ground state.", "In our tests against measurement, r²SCAN bound U₂N₃ too strongly, by 0.12 to 0.15 eV per atom, though it had UN's formation energy right.", "The ground state's two gaps alone don't show whether spin–orbit coupling has inverted the bands."], "caution": "Some of these results are doubtful; see the notes after them.", "structure": {"cell": {"a": 6.734, "c": 16.805}, "sites": [["Na", "3a", 0, 0, 0], ["Na", "9e", 0.5, 0, 0], ["U", "9d", 0.5, 0, 0.5], ["Ru", "3b", 0, 0, 0.5], ["N", "6c", 0, 0, 0.2304], ["N", "18h", 0.1597, 0.8403, 0.1038]], "relaxed_in": "r²SCAN", "starting_structure": "a calculated one from the Alexandria database"}, "values": {"sites": {"Na1": {"Vzz_1e21_V_per_m2": -0.63, "asymmetry": 0.0, "Vzz_axis": "along c", "isotope": "23Na", "quadrupole_coupling_size_MHz": 1.59, "highest_NQR_line_MHz": 0.797}, "Na2": {"Vzz_1e21_V_per_m2": -0.7, "asymmetry": 0.01, "Vzz_axis": "along c", "isotope": "23Na", "quadrupole_coupling_size_MHz": 1.77, "highest_NQR_line_MHz": 0.886}, "U": {"Vzz_1e21_V_per_m2": null}, "Ru": {"Vzz_1e21_V_per_m2": -14.6, "asymmetry": 0.0, "isotope": "101Ru", "quadrupole_coupling_size_MHz": 162, "highest_NQR_line_MHz": 48.7}, "N1": {"Vzz_1e21_V_per_m2": 1.48, "asymmetry": 0.0, "isotope": "14N", "quadrupole_coupling_size_MHz": 0.729, "highest_NQR_line_MHz": 0.547}, "N2": {"Vzz_1e21_V_per_m2": 2.57, "asymmetry": 0.92, "isotope": "14N", "quadrupole_coupling_size_MHz": 1.27, "highest_NQR_line_MHz": 1.24}}}, "ground_state": {"method": "r²SCAN", "program": "dft", "energy_above_hull_meV_per_atom": 49, "magnetic_order": "none"}, "notes_on_the_results": {"notes": ["In 10²¹ V/m², Vzz comes out as +69.3 (asymmetry 0.65) at U. That isn't given as a value, since the f shell may be partly filled, and this calculation can't be relied on for which of its orbitals are filled.", "Where the asymmetry is near 1, Vzz's sign and axis say little.", "The remaining notes are on the crystal's structure and ground state.", "In r²SCAN, a gap as narrow as this crystal's is often half the real one, or less."]}, "run_times": {"this_property": ["r²SCAN single point with electric field gradients (16 atoms, 6×6×6 k-mesh): 52 s on 4 vCPUs (Intel Xeon)."]}}